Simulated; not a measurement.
{"material": "AlN with Mg on 16.7% of the cation sites and Ti on 16.7% of the cation sites, as a (0001) film at -1% biaxial strain", "wanted": "its permittivity, stiffness and piezoelectric constants", "series": ["AlN with n Mg on cation sites and n Ti on cation sites, in a cell of 48 formula units, as a film at -1% strain: the number n changes", "AlN with 8 Mg on cation sites and 8 Ti on cation sites, in a cell of 48 formula units, as a film: the strain changes", "AlN with 8 X on cation sites and 8 Ti on cation sites, in a cell of 48 formula units, as a film at -1% strain: the element X changes", "AlN with 8 Mg on cation sites and 8 X on cation sites, in a cell of 48 formula units, as a film at -1% strain: the element X changes"], "method": "Plane-wave PAW DFT in our DFT code, at 0 K, in a neutral periodic cell of 48 formula units, Al32Mg8Ti8N48, with a smooth cutoff centred at 570 eV (510 in HSE06). Structures were searched with the learned potential PET-MAD, and relaxed on the forces of r²SCAN+rVV10. The cations are in one fixed quasi-random arrangement. The film is a bulk cell with no surfaces, whose plane is held at this strain from the same composition's stress-free wurtzite phase (positive is tensile). Its height is free. Values in r²SCAN, PBEsol and LDA are each relaxed again in that functional, on its own lattice. Gaps are between the last filled and the first empty level on four k-points that include Γ, after a search for lower electronic states, and HSE06's are on the r²SCAN+rVV10 structures. Optical permittivities and Born charges are by perturbation theory, on k-points that our DFT code refines. The ions' harmonic response, the stiffness and the Berry phases are by finite differences on the k-point (¼, ¼, ¼).", "definitions": "Permittivities are relative and at fixed strain, stiffnesses are at fixed field, and piezoelectric constants are the proper ones. All are those of one domain, with no part from moving walls, hopping defects or a change of phase. Axis 3 is c, from a cation to the anion that it bonds along c, and the tensors are averaged about it. d33f = e33/C33 and e31f = e31 − e33·C13/C33 are a clamped film's, kt² = e33²/(e33² + ε₀·ε33·C33), and the sound speed is the longitudinal one at open circuit. Stiffnesses are the slopes of the stress in the strained state, and C13 is that of σ3. The effective polar frequency is that at which one vibration with all the Born charges' strength would give the ions' part of the permittivity. The shifts are means along axis 3, for a field or a strain along it, and linearity is tested only there. Coordinations are Hoppe's effective ones.", "known_errors": ["Mean errors of r²SCAN+rVV10 against measurements at room temperature, with marks that were set beforehand: undoped wurtzites' stiffness, 5% on 15 values (mark 10%); undoped wurtzites' piezoelectric constants, 17% on 6 values (mark 20%); undoped wurtzites' static permittivity, 8% on 5 values (mark 15%); AlScN's stiffness, 5% on 14 values (mark 10%) and 8% on 6 changes with doping (mark 50%); AlScN's piezoelectric constants e, 10% on 11 values (mark 20%) and 22% on 2 changes with doping (mark 50%); AlScN's piezoelectric constants d, 13% on 7 values (mark 30%); d33 in wurtzite alloys other than AlScN, 57% on 4 values (mark 30%), which misses; their gain in d33, 37% on 6 changes with doping (mark 50%); AlN alloys' coupling, 36% on 7 values (mark 30%) and 65% on 2 changes with doping (mark 50%), which misses; AlN alloys' sound speed, 6% on 5 values (mark 7%) and 20% on 3 changes with doping (mark 50%); AlN alloys' static permittivity, 19% on 8 values (mark 20%); wurtzites' optical permittivity, 12% on 11 values (mark 10%) and 37% on 5 changes with doping (mark 50%), which misses.", "For AlN and its alloys alone, the sizes were off by these amounts: static permittivity −35 to +15% (9 values); constants e −13 to +24% (14 values); constants d −22 to +28% (9 values); coupling −4 to +94% (7 values); stiffness −16 to +14% (19 values); optical permittivity −6 to −3% (3 values).", "Most alloys' measured values are films' or resonators', and laboratories differ by up to about half, so that error may not all be the method's. Strained films, GaN's piezoelectric constants and hosts other than AlN, GaN and ZnO weren't checked against measurements.", "Against denser k-meshes, in three alloys, the semilocal permittivities, stiffnesses and e33 moved by 0.2% at most, and the shears' e by under 2%.", "In 8 polar cells VASP, along our DFT code's patterns of shifts, differed on average by 12.6% in the ions' part of ε33, 1.2% in e33 and 0.3% in C33.", "In 12 nitride alloys, the standard deviation between two or three quasi-random arrangements was 0 to 8% in e33, 1 to 12% in d33f and 0 to 5% in ε33."], "phases": {"wurtzite": {"static_permittivity_33": {"r²SCAN+rVV10": 11.24, "r²SCAN": 11.27, "PBEsol": 12.12, "LDA": 11.87}, "static_permittivity_11": {"r²SCAN+rVV10": 9.18, "r²SCAN": 9.21, "PBEsol": 9.83, "LDA": 9.63}, "optical_permittivity_33": {"r²SCAN+rVV10": 5.24, "r²SCAN": 5.21, "PBEsol": 5.76, "LDA": 5.7}, "optical_permittivity_11": {"r²SCAN+rVV10": 4.94, "r²SCAN": 4.92, "PBEsol": 5.39, "LDA": 5.33}, "e33_C_per_m2": {"r²SCAN+rVV10": 1.6, "r²SCAN": 1.53, "PBEsol": 1.67, "LDA": 1.78}, "e31_C_per_m2": {"r²SCAN+rVV10": -0.64, "r²SCAN": -0.61, "PBEsol": -0.67, "LDA": -0.7}, "e15_C_per_m2": {"r²SCAN+rVV10": -0.3, "r²SCAN": -0.28, "PBEsol": -0.32, "LDA": -0.34}, "d33f_pm_per_V": {"r²SCAN+rVV10": 5.54, "r²SCAN": 5.29, "PBEsol": 6.31, "LDA": 6.51}, "e31f_C_per_m2": {"r²SCAN+rVV10": -1.31, "r²SCAN": -1.24, "PBEsol": -1.43, "LDA": -1.54}, "thickness_coupling_kt2_percent": {"r²SCAN+rVV10": 8.2, "r²SCAN": 7.5, "PBEsol": 9.0, "LDA": 9.9}, "C33_GPa": {"r²SCAN+rVV10": 289, "r²SCAN": 290, "PBEsol": 265, "LDA": 274}, "C11_GPa": {"r²SCAN+rVV10": 345, "r²SCAN": 344, "PBEsol": 321, "LDA": 336}, "C12_GPa": {"r²SCAN+rVV10": 150, "r²SCAN": 147, "PBEsol": 145, "LDA": 154}, "C13_GPa": {"r²SCAN+rVV10": 122, "r²SCAN": 119, "PBEsol": 120, "LDA": 129}, "C44_GPa": {"r²SCAN+rVV10": 97, "r²SCAN": 97, "PBEsol": 88, "LDA": 92}, "sound_speed_along_c_km_per_s": {"r²SCAN+rVV10": 9.68, "r²SCAN": 9.68, "PBEsol": 9.33, "LDA": 9.42}, "gap_eV": {"r²SCAN+rVV10": 1.79, "r²SCAN": 1.79, "PBEsol": 1.53, "LDA": 1.51, "HSE06": 2.7}, "lattice_constants_A": {"r²SCAN+rVV10": [3.154, 5.05], "r²SCAN": [3.157, 5.059], "PBEsol": [3.161, 5.054], "LDA": [3.137, 5.008]}, "what_explains_them_in_r²SCAN+rVV10": {"c_over_a": 1.601, "mean_u": 0.3827, "least_and_most_buckling_of_a_column_A": [0.46, 0.68], "volume_per_cation_site_A3": 21.75, "density_g_per_cm3": 3.361, "by_element": {"Al": {"coordination": 3.9, "bond_A": 1.886, "bader_charge_e": 2.5, "born_charge_11_33_e": [2.64, 2.77], "shift_against_N_pm_per_MV_per_cm": 0.23, "shift_against_N_pm_per_percent_of_strain": 0.86}, "Mg": {"coordination": 3.9, "bond_A": 2.038, "bader_charge_e": 1.69, "born_charge_11_33_e": [1.87, 2.05], "shift_against_N_pm_per_MV_per_cm": 0.28, "shift_against_N_pm_per_percent_of_strain": 1.35}, "Ti": {"coordination": 3.9, "bond_A": 1.913, "bader_charge_e": 2.03, "born_charge_11_33_e": [3.44, 3.67], "shift_against_N_pm_per_MV_per_cm": 0.28, "shift_against_N_pm_per_percent_of_strain": 1.63}, "N": {"coordination": 3.8, "bond_A": 1.907, "bader_charge_e": -2.29, "born_charge_11_33_e": [-2.64, -2.8]}}, "mean_stress_in_the_plane_GPa": -3.8, "effective_polar_frequency_11_33_per_cm": [639, 566], "ions'_part_of_the_permittivity_33": {"linear": 6.0, "between fields of ±1 MV/cm": 5.99}, "with_the_ions_clamped": {"e33_C_per_m2": -0.61, "C33_GPa": 418}, "ions'_part_of_e33_C_per_m2": {"linear": 2.22, "between strains of ±0.5%": 2.22}}}}, "changes": {"from": "AlN with Mg on 16.7% of the cation sites and Ti on 16.7% of the cation sites, as a (0001) film at 0% biaxial strain", "the wurtzite phase's static permittivity along c": {"r²SCAN+rVV10": -0.43, "r²SCAN": -0.41, "PBEsol": -0.48, "LDA": -0.49, "methods_agree_on_the_sign": "yes"}, "the wurtzite phase's e33, in C/m²": {"r²SCAN+rVV10": -0.3, "r²SCAN": -0.29, "PBEsol": -0.31, "LDA": -0.33, "methods_agree_on_the_sign": "yes"}, "the wurtzite phase's d33 with its plane clamped, in pm/V": {"r²SCAN+rVV10": -1.79, "r²SCAN": -1.69, "PBEsol": -2.13, "LDA": -2.24, "methods_agree_on_the_sign": "yes"}, "the wurtzite phase's thickness coupling kt², in %": {"r²SCAN+rVV10": -3.7, "r²SCAN": -3.4, "PBEsol": -4.0, "LDA": -4.5, "methods_agree_on_the_sign": "yes"}, "the wurtzite phase's C33, in GPa": {"r²SCAN+rVV10": 30, "r²SCAN": 29, "PBEsol": 30, "LDA": 33, "methods_agree_on_the_sign": "yes"}}, "r²SCAN+rVV10_structure_of_the_wurtzite_phase": {"cell_A": [[9.461, 0.0, 0.0], [0.0, 10.925, 0.0], [0.0, 0.0, 10.1]], "fractional_positions": {"Al": "0.9957 0.0025 0.9989; 0.1666 0.2455 0.0030; 0.0035 0.1625 0.2509; 0.9956 0.0031 0.5035; 0.1652 0.2488 0.5042; 0.9998 0.1675 0.7499; 0.1636 0.4126 0.7458; 0.9941 0.6696 0.2564; 0.1641 0.9241 0.2515; 0.9979 0.4983 0.5090; 0.9936 0.6674 0.7443; 0.1645 0.9213 0.7479; 0.3299 0.1646 0.2535; 0.5016 0.4106 0.2532; 0.5021 0.2464 0.5033; 0.3343 0.4986 0.0034; 0.5045 0.7502 0.9926; 0.5035 0.9245 0.2557; 0.5088 0.7558 0.5042; 0.5018 0.9138 0.7501; 0.8346 0.2453 0.9956; 0.6662 0.1619 0.2541; 0.6678 0.9997 0.5021; 0.8336 0.2448 0.5034; 0.6666 0.1654 0.7452; 0.8312 0.4141 0.7464; 0.6635 0.4990 0.9952; 0.8318 0.9228 0.2552; 0.6696 0.4993 0.5055; 0.8314 0.7552 0.5047; 0.6690 0.6670 0.7504; 0.8347 0.9210 0.7518", "Mg": "0.1671 0.4106 0.2507; 0.3388 0.9977 0.9971; 0.3372 0.0020 0.4996; 0.3348 0.1630 0.7444; 0.5033 0.4145 0.7463; 0.3360 0.6723 0.7504; 0.6676 0.9985 0.9964; 0.8272 0.7567 0.9947", "Ti": "0.9991 0.4984 0.9930; 0.1622 0.7536 0.9986; 0.1629 0.7538 0.5001; 0.5002 0.2503 0.9984; 0.3359 0.6691 0.2404; 0.3319 0.4964 0.5006; 0.8349 0.4121 0.2492; 0.6697 0.6678 0.2491", "N": "0.9977 0.9996 0.1903; 0.1641 0.2384 0.1875; 0.9988 0.1669 0.4389; 0.1603 0.4190 0.4515; 0.0000 0.0041 0.6888; 0.1537 0.2541 0.6885; 0.0014 0.1691 0.9403; 0.1692 0.4157 0.9428; 0.9908 0.5086 0.1859; 0.1582 0.7522 0.1963; 0.9939 0.6626 0.4439; 0.1499 0.9124 0.4373; 0.9972 0.5002 0.6967; 0.1513 0.7551 0.6855; 0.0051 0.6604 0.9331; 0.1550 0.9125 0.9387; 0.3333 0.9974 0.2073; 0.5020 0.2480 0.1960; 0.3319 0.1825 0.4384; 0.5079 0.4168 0.4405; 0.3327 0.9838 0.6988; 0.5123 0.2444 0.6826; 0.3341 0.1779 0.9494; 0.4972 0.4204 0.9534; 0.3454 0.5031 0.1942; 0.5044 0.7544 0.1895; 0.3392 0.6709 0.4356; 0.5147 0.9108 0.4380; 0.3209 0.4973 0.6818; 0.5145 0.7502 0.6847; 0.3310 0.6658 0.9625; 0.5035 0.9029 0.9332; 0.6685 0.0014 0.2010; 0.8343 0.2469 0.1885; 0.6700 0.1668 0.4400; 0.8354 0.4146 0.4403; 0.6698 0.0001 0.6895; 0.8349 0.2502 0.6903; 0.6693 0.1778 0.9342; 0.8302 0.4139 0.9408; 0.6670 0.4954 0.1902; 0.8332 0.7535 0.2040; 0.6706 0.6640 0.4387; 0.8351 0.9176 0.4439; 0.6810 0.5063 0.6871; 0.8333 0.7525 0.6917; 0.6580 0.6570 0.9394; 0.8454 0.9246 0.9322"}}, "run_times": ["one phase's search with PET-MAD, and its r²SCAN+rVV10 relaxations in our DFT code, 2 runs (96 atoms): 108 to 246 s each on 8 vCPUs (AMD EPYC).", "one phase's r²SCAN+rVV10 relaxations in our DFT code as a clamped film, with starts and steps from PET-MAD (96 atoms): 689 s on 8 vCPUs (Intel Xeon).", "r²SCAN+rVV10 relaxations and responses to fields and strains, for 1 phase, in our DFT code (96 atoms): 1,435 s on 16 vCPUs (Intel Xeon).", "the phases relaxed again in r²SCAN, in our DFT code, with steps from PET-MAD (96 atoms): 74 s on 8 vCPUs (Intel Xeon).", "r²SCAN relaxations and responses to fields and strains, for 1 phase, in our DFT code (96 atoms): 775 s on 16 vCPUs (Intel Xeon).", "the phases relaxed again in PBEsol, in our DFT code, with steps from PET-MAD (96 atoms): 70 s on 8 vCPUs (Intel Xeon).", "PBEsol relaxations and responses to fields and strains, for 1 phase, in our DFT code (96 atoms): 369 s on 16 vCPUs (AMD EPYC).", "the phases relaxed again in LDA, in our DFT code, with steps from PET-MAD (96 atoms): 105 s on 8 vCPUs (Intel Xeon).", "LDA relaxations and responses to fields and strains, for 1 phase, in our DFT code (96 atoms): 371 s on 16 vCPUs (AMD EPYC).", "HSE06 single points in our DFT code, with a search for lower electronic states (96 atoms): 245 s on 16 vCPUs (AMD EPYC)."]}